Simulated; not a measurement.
{"formula": "Ag10Si4O13", "space_group": "P-1", "property": "point defect", "of": {"defect": "Sr on Ag's site", "site": ["Ag", "2i", 0.2131, 0.1654, 0.5626]}, "method": {"name": "r²SCAN supercell at one k-point, searched from several starting structures in PBEsol, corrected for its size, and set against HSE06's band edges", "program": "VASP 6.6.1, with our DFT code for the band edges and the permittivity, and pydefect 0.10.1 for the correction"}, "notes": ["Only the nearest neighbours are listed, so longer bonds may be left out.", "The remaining notes are on the crystal's structure and ground state.", "r²SCAN puts Cu's and Ag's filled d levels too high, so such a compound's gap is typically 0.8 to 1.5 eV too narrow, and can close."], "caution": "Some of these results are doubtful; see the notes after them.", "values": {"host_band_gap_eV": 1.63, "stable_charges": [1, 0], "transition_levels": [{"charges": "+1/0", "above_valence_band_eV": 1.58, "below_conduction_band_eV": 0.05, "kind": "shallow donor"}], "formation_energy_with_fermi_level_at_valence_band_top_eV": {"+1": -0.42, "0": 1.16}, "formation_energy_with_fermi_level_in_mid_gap_eV": 0.39, "growth_for_these_energies": {"chemical_potentials_from_elements_at_0_K_eV": {"Sr": -6.87, "Ag": -0.03}, "in_equilibrium_with": ["the phases into which the crystal would decompose, in its place", "solid SiO₂ from the Materials Project", "solid Ag₄SiO₄ from the Materials Project", "solid Ag₃O from the Materials Project", "solid SrSiO₃ from the Materials Project"]}}, "structure": {"cell": {"a": 7.996, "b": 9.211, "c": 11.367, "alpha": 112.49, "beta": 98.25, "gamma": 101.56}, "sites": [["Ag", "2i", 0.0114, 0.1968, 0.076], ["Ag", "2i", 0.1231, 0.5983, 0.1341], ["Ag", "2i", 0.1678, 0.7192, 0.4202], ["Ag", "2i", 0.1539, 0.4058, 0.4205], ["Ag", "2i", 0.2131, 0.1654, 0.5626], ["Ag", "2i", 0.3208, 0.3695, 0.9295], ["Ag", "2i", 0.3049, 0.0693, 0.0606], ["Ag", "2i", 0.3836, 0.7673, 0.0431], ["Ag", "2i", 0.4269, 0.8691, 0.3282], ["Ag", "2i", 0.4297, 0.267, 0.4076], ["Si", "2i", 0.0716, 0.966, 0.2499], ["Si", "2i", 0.2159, 0.577, 0.7451], ["Si", "2i", 0.2637, 0.9106, 0.7344], ["Si", "2i", 0.4464, 0.5118, 0.2511], ["O", "2i", 0.0158, 0.791, 0.1226], ["O", "2i", 0.1093, -0.005, 0.7082], ["O", "2i", 0.1154, 0.4093, 0.6166], ["O", "2i", 0.1572, 0.7287, 0.7216], ["O", "2i", 0.1691, 0.5797, 0.8793], ["O", "2i", 0.1768, 0.1185, 0.2231], ["O", "2i", 0.1893, 0.9588, 0.376], ["O", "2i", 0.2745, 0.4215, 0.1271], ["O", "2i", 0.3675, 0.8872, 0.6208], ["O", "2i", 0.3894, 0.5578, 0.3892], ["O", "2i", 0.3914, 0.0143, 0.8809], ["O", "2i", 0.4311, 0.6176, 0.7606], ["O", "2i", 0.4318, 0.3268, 0.7556]], "relaxed_in": "r²SCAN", "starting_structure": "a measured one from the Crystallography Open Database"}, "ground_state": {"method": "r²SCAN", "program": "our DFT code", "energy_above_hull_meV_per_atom": 23, "magnetic_order": "none"}, "notes_on_the_results": {"notes": ["Charges from +1 to −1 were calculated, in a supercell of 108 atoms whose images lie 10.9 Å apart. There, at one mean-value k-point, away from Γ, VASP relaxed twelve defect structures with PBEsol, and then, with r²SCAN, the best at each charge that the defect held. A relaxation stops, often at its first step in the second functional, once it is predicted to gain under 4 meV more in the first or 8 meV in the second, and that gain is counted. One that runs out of steps may have up to 50 meV left. The size correction (after Kumagai and Oba) uses a static permittivity of 9.8 to 15.2 by axis. Of three sites it is on the one that is lowest at a charge of +1, by 0.52 and 0.98 eV in PBEsol. Its other charges were started only there, and on another site its levels may differ. Of the ten sites that Ag has, only three were calculated.", "Aligned by the mean electrostatic potential, HSE06's valence-band top lies 0.77 eV below r²SCAN's, and its conduction-band bottom 0.21 eV above r²SCAN's, whose gap is 0.65 eV with the supercell's settings. Unless it is said below, a deep level stays put while those edges move, so its depth changes by that edge's shift.", "The level (+1/0) is shallow: no deeper state of its electron was found by a search that began in PBEsol, and a hydrogen-like model with a calculated band mass of 0.52 free-electron masses binds it by roughly 0.052 eV.", "At a charge of +1, it has 6 O at 2.39 to 2.89 Å, where Ag had 3 O at 2.19 to 2.41 Å, and lies 0.6 Å off the site.", "By these energies the crystal can't form from O₂ at 1000 K and 1 bar (−1.10 eV for O), so, of the growths that its competing phases allow, the one that needs the least of that gas is taken, whether or not it is the best. These energies put the crystal 23 meV per atom above its competing phases of other formulas, which is within the functional's error, so it is taken as level with them, which narrows the chemical potentials' range or fixes them.", "At a charge of −1 the extra electrons spread widely from each of the search's usual starting structures that settled in PBEsol, whose conduction band lies too low. So four distorted starting structures were relaxed again at a k-point where that band lies 0.38 eV higher. None gave a settled structure with those electrons localised in the gap. A DX centre isn't ruled out.", "With the Fermi level less than 0.42 eV above the valence-band top its energy is below zero, so it would form until it had pushed the Fermi level back.", "The remaining notes are on the crystal's structure and ground state.", "The crystal's relaxation moved far from the starting structure."], "on_the_method": {"known_error": "Twenty donors' levels were 0.15 eV from measured ones on average, but the seven deeper than 0.1 eV were 0.4 off and the worst 1.4; formation energies were 0.5 eV off for Schottky and Frenkel pairs, nearly all in halides, and a like calculation of neutral oxygen vacancies was 0.8 eV off."}}, "run_times": {"this_property": ["Our DFT code, r²SCAN single point (54 atoms, 18 k-points): 15 s on 16 vCPUs (AMD EPYC).", "Our DFT code, HSE06 single point with band energies (54 atoms, 12 k-points, bands at 1 k-point): 7.5 min on 32 vCPUs (AMD EPYC).", "Our DFT code, r²SCAN single point with band energies (54 atoms, 36 k-points, bands at 4 k-points): 28 s on 16 vCPUs (AMD EPYC).", "Our DFT code, r²SCAN DFPT Γ-point phonons, permittivity and Born charges with their ground state (54 atoms, 60 k-points, further k-points of its own for the field's response): 61 min on 16 vCPUs (AMD EPYC).", "pydefect, finite-size charge corrections, 11 runs: 2 to 3 s each on 4 vCPUs (Intel Xeon), summing to 23 s.", "Its runs, timed or not, include those on the perfect crystal, and any on an element, but not those behind its hull of competing phases."]}}